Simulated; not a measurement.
{"formula": "In2(C2O4)(SeO3)2·4H2O", "space_group": "P-1", "property": "Seebeck coefficient against doping and temperature", "of": {"carriers": "electrons"}, "method": {"name": "Boltzmann equation at a constant relaxation time, on HSE06's bands with spin–orbit coupling, as our own script fitted them to its levels and r²SCAN's", "program": "The DFT code and BoltzTraP2 26.3.1", "known_error": "In our only tests with gaps over 1 eV in r²SCAN, on three oxides and TiCoSb, whose gaps reach 2.2 eV, it fell short of all 14 measured coefficients, typically by a third. Our checks add no k-points between the lines that a note describes, so a value can occasionally be off by several times what they show, above all where many bands cross near an edge, as in a supercell."}, "notes": ["Each mass is that of one parabolic band with as many electrons and the same conductivity or Seebeck coefficient.", "The values without an axis are for grains of all orientations side by side. In so low a symmetry the axes are the conductivity's principal ones, which are found anew at each doping and temperature.", "While one sign of carrier conducts, the coefficient depends on how the relaxation time changes with energy, and not on its length. The second set of values has scattering in proportion to the density of states, which in doped crystals missed measurements by more, nearly always falling short, and sometimes had the wrong sign.", "The highest power factor is sought among the dopings of 10¹⁷ to 10²¹ per cm³ that give the coefficient the carriers' own sign, and leave the Fermi level within 0.5 eV of the gap.", "Doping only moves the Fermi level in the static crystal's bands, which is crude at 10²¹ per cm³. Phonon drag and polarons are left out, and whether the crystal can be so doped or so heated isn't calculated.", "The remaining notes are on the crystal's structure and ground state.", "The gap in r²SCAN+rVV10 is typically 20 to 30% too narrow, by our tests."], "caution": "Some of these results are doubtful; see the notes after them.", "structure": {"cell": {"a": 5.192, "b": 6.742, "c": 9.393, "alpha": 102.73, "beta": 102.87, "gamma": 105.68}, "sites": [["In", "2i", 0.1153, 0.0386, 0.3283], ["H", "2i", 0.1303, 0.6825, 0.7639], ["H", "2i", 0.1127, 0.4807, 0.908], ["H", "2i", 0.1969, 0.7042, 0.6075], ["H", "2i", 0.3808, 0.6902, 0.9914], ["C", "2i", 0.1476, 0.0824, 0.0182], ["Se", "2i", 0.4629, 0.6618, 0.3556], ["O", "2i", 0.0504, 0.6983, 0.6612], ["O", "2i", 0.1868, 0.6356, 0.9269], ["O", "2i", 0.2193, 0.1333, 0.9078], ["O", "2i", 0.2141, 0.1398, 0.5934], ["O", "2i", 0.2332, 0.7638, 0.2671], ["O", "2i", 0.2971, 0.1545, 0.1546], ["O", "2i", 0.4586, 0.7252, 0.5411]], "relaxed_in": "r²SCAN+rVV10", "starting_structure": "a calculated one from the Materials Project"}, "values": {"net_doping_per_cm3": [1e+18, 1e+19, 1e+20, 1e+21], "seebeck_coefficient_microvolt_per_K": {"300 K": [-695, -497, -298, -103], "600 K": [-736, -537, -338, -133], "900 K": [-748, -550, -350, -143]}, "seebeck_coefficient_with_scattering_by_density_of_states_microvolt_per_K": {"300 K": [-674, -475, -277, -79], "600 K": [-719, -521, -322, -118], "900 K": [-738, -539, -340, -134]}, "seebeck_coefficient_by_axis_microvolt_per_K": {"best conducting": {"300 K": [-695, -497, -299, -103], "600 K": [-736, -537, -338, -134], "900 K": [-748, -550, -350, -142]}, "second": {"300 K": [-695, -496, -298, -99], "600 K": [-733, -534, -335, -130], "900 K": [-746, -547, -348, -140]}, "third": {"300 K": [-694, -496, -299, -122], "600 K": [-750, -552, -353, -152], "900 K": [-762, -564, -364, -158]}}, "conductivity_over_relaxation_time_1e18_per_ohm_m_s": {"300 K": [0.0045, 0.045, 0.44, 3.8], "600 K": [0.0031, 0.031, 0.3, 2.6], "900 K": [0.0022, 0.022, 0.22, 1.9]}, "conductivity_over_relaxation_time_by_axis_1e18_per_ohm_m_s": {"best conducting": {"300 K": [0.0092, 0.092, 0.91, 7.7], "600 K": [0.0064, 0.064, 0.63, 5.3], "900 K": [0.0046, 0.046, 0.46, 3.9]}, "second": {"300 K": [0.0037, 0.037, 0.37, 3.1], "600 K": [0.0025, 0.025, 0.25, 2.1], "900 K": [0.0018, 0.018, 0.18, 1.5]}, "third": {"300 K": [0.00056, 0.0056, 0.054, 0.46], "600 K": [0.00041, 0.0041, 0.041, 0.37], "900 K": [0.00032, 0.0032, 0.032, 0.28]}}, "fermi_level_above_the_conduction_band_bottom_eV": {"300 K": [-0.16, -0.1, -0.04, 0.04], "600 K": [-0.36, -0.24, -0.12, 0.01], "900 K": [-0.58, -0.4, -0.22, -0.02]}, "conductivity_mass_in_electron_masses": {"300 K": [6.3, 6.3, 6.4, 7.5], "600 K": [9.1, 9.1, 9.2, 11], "900 K": [13, 13, 13, 15]}, "seebeck_mass_in_electron_masses": {"300 K": [4.8, 4.8, 4.7, 3.7], "600 K": [3.3, 3.3, 3.2, 2.6], "900 K": [2.4, 2.4, 2.4, 1.9]}, "highest_power_factor_over_relaxation_time_1e10_W_per_m_K2_s": {"300 K": 5.4, "600 K": 5.5, "900 K": 4.5}, "doping_at_that_power_factor_per_cm3": {"300 K": 4e+20, "600 K": 5e+20, "900 K": 5e+20}, "seebeck_coefficient_at_that_power_factor_microvolt_per_K": {"300 K": -180, "600 K": -197, "900 K": -200}, "gap_of_these_bands_eV": 5.08}, "ground_state": {"method": "r²SCAN+rVV10", "program": "dft", "energy_above_hull_meV_per_atom": 37, "magnetic_order": "none"}, "notes_on_the_results": {"notes": ["The electrons are so heavy that they may hop rather than move in bands, which the calculation assumes.", "The bands are r²SCAN's, corrected by a fit to HSE06's own levels at 40 k-points. Near the edges the fit misses a point that is left out of it by about 6 meV, on average.", "The bands have a gap of 5.08 eV, against a gap of 3.95 eV in r²SCAN with spin–orbit coupling.", "Within 0.3 eV of their bottom, the conduction bands have minima at the zone-boundary point k = (0.5, 0, 0) (one valley). Here k is in the reciprocal axes of the conventional cell. Valleys with a barrier of under 15 meV between them count as one. Where two bands cross, the interpolation can make the crossing look like a valley.", "The sums count the calculated bands' states within 1.2 eV of the band edges, with BoltzTraP2's limit on the Fermi function's argument (fd._FD_XMAX) set to 60. For the second set, our script finds the mean squared velocity at each energy in bins of 0.005 meV, on up to eight randomly shifted k-meshes.", "BoltzTraP2 interpolated the bands from 683 k-points that symmetry leaves distinct, and misses further points near the edges by about 1 meV. The crystal's lattice planes lie up to 8.7 Å apart, so each k-point near a band edge was put on a line of 16 across the zone, at right angles to those planes. As a check, the sums were repeated with lines of half as many, and with a Fourier series that is smoother from one line to the next, each time with other random shifts. That changes the given tables of Seebeck coefficients and conductivities by 1% or less, with a coefficient's size taken as at least 86 μV/K and at most 500."]}, "run_times": {"this_property": ["r²SCAN single point, 2 runs (28 atoms): 7 s (40 k-points) and 14 s (140 k-points) on 16 vCPUs (AMD EPYC).", "r²SCAN single point with band energies, 2 runs (28 atoms, 40 k-points): 9 s (bands at 38 k-points) and 11 s (bands at 102 k-points) on 16 vCPUs (AMD EPYC).", "r²SCAN+SOC single point with band energies, 4 runs (28 atoms, 40 k-points): from 26 s (bands at 10 k-points) to 85 s (bands at 91 k-points) on 16 vCPUs (Intel Xeon), summing to 3.5 min.", "Gaussian-process model of a hybrid's correction to the bands, 3 runs: 1 to 2 s each on 4 vCPUs (Intel Xeon), summing to 5 s.", "HSE06+SOC single point with band energies, 3 runs (28 atoms, 18 k-points, light settings): from 2.5 min (bands at 12 k-points) to 2.7 min (bands at 9 k-points) on 32 vCPUs (Intel Xeon), summing to 7.8 min.", "r²SCAN+SOC single point with band energies, 6 runs (28 atoms, 40 k-points, bands at 82 k-points): 49 s to 2.5 min each on 16 vCPUs (Intel Xeon), summing to 8.4 min.", "BoltzTraP2, band interpolation and Boltzmann transport, 3 runs (28 atoms, 10 bands): from 15 s (343 irreducible k-points) to 20 s (683 irreducible k-points) on 4 vCPUs (AMD EPYC), summing to 51 s.", "BoltzTraP2, band interpolation and search for valleys (28 atoms, 10 bands, 197 irreducible k-points): 3 s on 4 vCPUs (AMD EPYC).", "Together these used 7.6 vCPU-hours."]}}